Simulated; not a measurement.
{"formula": "LaUPu2O8", "space_group": "Pmmm", "property": "magnetic ground state among collinear orders", "method": {"name": "r²SCAN+U (U = 1 eV on uranium and 1 eV on Pu)", "program": "dft", "known_error": "Our tests don't give its error for the magnetic order of a compound of Np or Pu, and it can choose the wrong order, or give one to a crystal that really has none."}, "notes": ["The moments are spins alone, and a site's is that within a sphere whose radius is about 0.4 of its atom's shortest bond.", "The values with spin–orbit coupling rest on a further run, with no atom moved and the spins started along c. All the others leave it out. A small change in an actinide's spin doesn't show that the coupling matters little.", "The moments on uranium and plutonium are the spins alone, without the orbital moment, which opposes the spin and is usually as large or larger. The real moments on uranium and plutonium, and their order, may be quite different, or they may vanish.", "In our tests on UO₂, CeO₂ and CeF₃, the gap in r²SCAN+U was about 1 to 3 eV too narrow (against the measured gaps in Chen and Kaltsoyannis, J. Phys. Chem. C 126, 11426, 2022; Lukens et al., Chemical Science, 2023; and Itoh et al., Journal of Luminescence, 2009)."], "caution": "Some of these results are doubtful; see the notes after them.", "values": {"magnetic_order": "antiferromagnetic", "kind_of_order_is_decided_in_this_method": true, "net_moment_μB_per_formula_unit": 0.0, "site_moments_μB": {"U": [0.89, -0.89], "Pu": [3.61, -3.61]}, "with_spin_orbit": {"sizes_of_spin_moments_μB": {"U": 0.8, "Pu": 3.45}}, "without_it_on_the_same_k_points": {"sizes_of_spin_moments_μB": {"U": 0.89, "Pu": 3.61}}}, "structure": {"cell": {"a": 3.972, "b": 5.443, "c": 7.555}, "sites": [["La", "1a", 0, 0, 0], ["U", "1c", 0, 0, 0.5], ["Pu", "2t", 0.5, 0.5, 0.2524], ["O", "2o", 0.5, 0.2676, 0], ["O", "2p", 0.5, 0.2411, 0.5], ["O", "4u", 0, 0.2521, 0.2728]], "relaxed_in": "r²SCAN+U (U = 1 eV on uranium and 1 eV on Pu)", "starting_structure": "a calculated one from the Alexandria database"}, "ground_state": {"method": "r²SCAN+U", "program": "dft", "energy_above_hull_meV_per_atom": 29}, "notes_on_the_results": {"notes": ["By their coarse meshes of k-points, the list's energies can be several meV off.", "Spins are opposed in all of the Pu–Pu pairs at 3.74 Å and in none at 3.81 Å.", "This is the lowest state found from 20 collinear starts. The list's distances and energies, per U or Pu atom, are from rougher runs with fewer k-points, on the structure relaxed from parallel spins. With the two compared states relaxed and with the full k-points, this state lies 9.2 meV per U or Pu atom below parallel spins. The list leaves out further states, from −7.2 up.", "An order of the f orbitals shifts atoms by up to 0.02 Å, which is averaged out in the structure that is given. Before that averaging, Pu has 8 O at 2.29 to 2.42 Å.", "The electrons with a U may settle in several states, and this is the lowest that a search found in this cell. The orbitals with a U have less symmetry than the starting structure, and the atoms were free to follow."]}}